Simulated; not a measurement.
{"formula": "Ba2GeS4", "space_group": "Pnma", "property": "point defect", "of": {"defect": "S on Ge's site"}, "method": {"name": "r²SCAN+rVV10 supercell at one k-point, searched from several starting structures in PBEsol, corrected for its size, and set against HSE06's band edges", "program": "VASP 6.6.1, with our DFT code for the band edges and the permittivity, and pydefect 0.10.1 for the correction"}, "notes": ["Charges from +2 to −4 were calculated, in a supercell of 56 atoms whose images lie 11.3 Å apart. There, at one mean-value k-point, away from Γ, VASP relaxed 28 defect structures with PBEsol, and then, with r²SCAN+rVV10, the best at each charge that the defect held. A relaxation stops, often at its first step in the second functional, once it is predicted to gain under 4 meV more in the first or 8 meV in the second, and that gain is counted. One that runs out of steps may have up to 50 meV left. The size correction (after Kumagai and Oba) uses a static permittivity of 13 to 21 by axis.", "Only the nearest neighbours are listed, so longer bonds may be left out.", "The remaining notes are on the crystal's structure and ground state.", "A real form can lie above another if it is made at high pressure or temperature. DFT can also misrank two forms, as r²SCAN puts rutile above anatase, and hcp Co above bcc.", "The gap in r²SCAN+rVV10 is typically 20 to 30% too narrow, by our tests."], "caution": "Some of these results are doubtful; see the notes after them.", "structure": {"cell": {"a": 8.963, "b": 6.831, "c": 12.279}, "sites": [["Ba", "4c", 0.0186, 0.25, 0.1704], ["Ba", "4c", 0.3738, 0.25, 0.9179], ["Ge", "4c", 0.2725, 0.25, 0.5754], ["S", "4c", 0.0161, 0.25, 0.9048], ["S", "4c", 0.1877, 0.25, 0.4062], ["S", "8d", 0.1743, 0.5131, 0.6471]], "relaxed_in": "r²SCAN+rVV10", "starting_structure": "a measured one from the Crystallography Open Database"}, "values": {"stable_charges": null, "transition_levels": null, "formation_energy_with_fermi_level_at_valence_band_top_eV": null, "formation_energy_with_fermi_level_in_mid_gap_eV": null}, "ground_state": {"method": "r²SCAN+rVV10", "program": "our DFT code", "energy_above_hull_meV_per_atom": 15, "magnetic_order": "none"}, "notes_on_the_results": {"notes": ["The band edges are HSE06's, by our DFT code, 3.4 eV apart. Aligned by the mean electrostatic potential, HSE06's valence-band top lies 0.38 eV below r²SCAN+rVV10's, and its conduction-band bottom 0.23 eV above r²SCAN+rVV10's, whose gap is 2.76 eV with the supercell's settings. Unless it is said below, a deep level stays put while those edges move, so its depth changes by that edge's shift.", "The defect's levels aren't settled, since at a charge of −3 and −4 the whole cell rearranged. Started from the same rearrangement, the perfect supercell falls by 0.10 eV in PBEsol, so at the search's rough settings the crystal itself isn't stable.", "The study goes on without counting those runs of the defect, so none of the numbers below is settled. That leaves no calculated state at a charge of −3 and −4, though one there may be stable. It may lie far lower, so any formation energy below may be far too high, and any charge beyond those that were calculated is a guess. As the Fermi level rises through the gap, the defect's charge goes from +2 to +1, then 0, then −1, then −2. (+2/+1) lies 1.06 eV above the valence-band top and 2.31 eV below the conduction-band bottom. (+1/0) lies 1.57 eV above the valence-band top and 1.79 eV below the conduction-band bottom. (0/−1) lies 1.85 eV above the valence-band top and 1.51 eV below the conduction-band bottom. (−1/−2) lies 1.94 eV above the valence-band top and 1.43 eV below the conduction-band bottom.", "At a charge of +2, it has 3 S at 2.00 to 2.20 Å, where Ge had 4 S at 2.19 to 2.21 Å (of which 1 S is now 3.23 Å away), and lies 1.4 Å off the site, and 2 S atoms have moved 0.8 to 1.0 Å off their sites, and two S have formed a bond of 2.00 Å. At a charge of +1, with one unpaired electron and 83% of the atoms' spin on four S, it has 2 S at 2.01 to 2.04 Å, where Ge had 4 S at 2.19 to 2.21 Å (of which 2 S are now 2.93 to 3.52 Å away), and lies 1.5 Å off the site, and one S atom has moved 1.2 Å off its site, and two S have formed a bond of 2.04 Å. At a charge of 0, it has 3 S at 2.05 to 2.08 Å, where Ge had 4 S at 2.19 to 2.21 Å (of which 1 S is now 2.86 Å away), and lies 0.3 Å off the site, and one S atom has moved 0.9 Å off its site. At a charge of −1, with one unpaired electron and 73% of the atoms' spin on two S, it has 2 S at 2.04 Å, where Ge had 4 S at 2.19 to 2.21 Å (of which 2 S are now 2.68 to 3.70 Å away), and lies 1.3 Å off the site. At a charge of −2, it has 2 S at 2.08 Å, where Ge had 4 S at 2.19 to 2.21 Å (of which 2 S are now 3.00 to 3.50 Å away), and lies 1.2 Å off the site.", "Formation energy, not settled: 1.31 eV with the Fermi level in mid-gap (−1.32 eV at the valence-band top and −1.63 eV at the conduction-band bottom), under the conditions of growth that favour the defect most, with chemical potentials, counted from the elements at 0 K, of −0.11 eV for S and −1.70 eV for Ge, in equilibrium with solid Ba₃GeS₅ from the Materials Project and solid BaS₃ from the Materials Project. Under the conditions that favour it least, it costs 2.55 eV more. Where the energy is below zero, the defect would form until it had moved the Fermi level.", "At a charge of +1 the defect can capture an electron from the conduction-band bottom, which frees 1.79 eV. Its luminescence isn't settled, since its levels aren't, so these numbers are only for information. The atoms then move, by 20.5 amu^½ Å in mass-weighted distance, and give 0.43 eV to phonons, so the emission peaks at 1.36 eV. Of that relaxation, 0.24 eV is the correction for the cell's size, mostly for the ions' polarisation beyond it. The motion and its forces are only those within the cell. By the forces that set off that motion, the phonons' mean energy is 45 meV, and so the Huang–Rhys factor is 9.6. That makes the band 0.33 eV wide at half its height in the cold, and 0.39 eV at 300 K. The two states' parabolas cross 1.1 eV up, which is the classical barrier to capture without light. Any error in HSE06's gap passes into these energies.", "At a charge of +1, −1, −2, −3 and −4 at least one starting structure didn't settle, or rearranged the whole cell, and is left out.", "These further numbers aren't settled. States at a charge of −3 and −4 aren't counted, since the whole cell rearranged. If they are counted, then by r²SCAN+rVV10's own states, at +2, +1, 0, −1, −2, −3 and −4, (−2/−4) lies 0.42 eV below the conduction-band bottom, and the uncounted state at a charge of −3 misses being stable by 0.03 eV. A rearranged cell's energy may include the 0.10 eV that the perfect supercell gains too.", "The remaining notes are on the crystal's structure and ground state.", "The crystal lies 15 meV per atom above another structure of this formula, one built by analogy with a form of Sr₂GeS₄, in space group P2_1/m."], "on_the_method": {"known_error": "This sort of defect wasn't checked systematically, but donors' levels deeper than 0.1 eV were 0.4 eV from measured ones on average, and anion vacancies' 0.6 eV; formation energies were 0.5 eV off for Schottky and Frenkel pairs, nearly all in halides, and a like calculation of neutral oxygen vacancies was 0.8 eV off."}}, "run_times": {"this_property": ["Our DFT code, r²SCAN single point (28 atoms, 18 k-points): 24 s on 4 vCPUs (AMD EPYC).", "Our DFT code, r²SCAN single point (28 atoms, 48 k-points): 8 s on 16 vCPUs (AMD EPYC).", "Our DFT code, r²SCAN single point with band energies, 2 runs (28 atoms, 18 k-points): 13 s (bands at 19 k-points) and 22 s (bands at 44 k-points) on 16 vCPUs (AMD EPYC).", "Our DFT code, HSE06 single point with band energies (28 atoms, 18 k-points, bands at 1 k-point): 3.6 min on 32 vCPUs (AMD EPYC).", "Our DFT code, r²SCAN single point with band energies (28 atoms, 32 k-points, bands at 4 k-points): 14 s on 16 vCPUs (AMD EPYC).", "Our DFT code, r²SCAN DFPT Γ-point phonons, permittivity and Born charges with their ground state (28 atoms, 24 k-points, further k-points of its own for the field's response): 3.8 min on 16 vCPUs (AMD EPYC).", "pydefect, finite-size charge corrections, 32 runs: 2 to 3 s each on 4 vCPUs (AMD EPYC), summing to 73 s.", "Its runs, timed or not, include those on the perfect crystal, and any on an element, but not those behind its hull of competing phases."]}}